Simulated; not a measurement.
{"formula": "Y4ZnSb", "space_group": "F-43m", "property": "electric field gradients and quadrupole couplings", "method": {"name": "r²SCAN", "program": "dft", "known_error": "In our tests on 74 crystals, none a known magnet or with a U, 83 quadrupole couplings lay typically 10% from the measured ones, but small ones can be far off, and in four salts with nearly degenerate d orbitals Fe's Mössbauer splittings were mostly 1.6 to 3 times too large."}, "notes": ["The gradients are for atoms at rest. Vzz is the tensor's principal value of largest size. A coupling is the size of eQVzz/h, for the isotope's tabulated quadrupole moment Q (Stone, IAEA, INDC(NDS)-0833, 2021). A site's number counts its element's sites in the structure's order.", "Spin–orbit coupling is left out, which can move the gradients at and beside Sb. In our tests it moved some heavy elements' by next to nothing, and Bi's in Bi₂Se₃ by over half.", "The gradients are those of the magnetic state, whose order, uneven filling of the orbitals or slight distortion can give a site a gradient or an asymmetry that the structure's symmetry forbids. Where it makes a site's atoms differ, the largest is given. An NQR line leaves out the hyperfine field of that order, which would split it."], "caution": "Some of these results are doubtful; see the notes after them.", "values": {"sites": {"Y1": {"Vzz_1e21_V_per_m2": 1.73, "asymmetry": 0.0}, "Y2": {"Vzz_1e21_V_per_m2": 3.08, "asymmetry": 0.78}, "Y3": {"Vzz_1e21_V_per_m2": -7.5, "asymmetry": 0.19}, "Zn": {"Vzz_1e21_V_per_m2": 5.78, "asymmetry": 0.0, "isotope": "67Zn", "quadrupole_coupling_size_MHz": 17.1, "highest_NQR_line_MHz": 5.12}, "Sb": {"Vzz_1e21_V_per_m2": -12.4, "asymmetry": 0.0, "Vzz_axis": "along ⟨111⟩", "isotope": "121Sb", "quadrupole_coupling_size_MHz": 163, "highest_NQR_line_MHz": 48.8}}}, "structure": {"cell": {"a": 13.906}, "sites": [["Y", "16e", 0.1181, 0.1181, 0.1181], ["Y", "24f", 0.3111, 0, 0], ["Y", "24g", 0.5631, 0.25, 0.25], ["Zn", "16e", 0.9021, 0.9021, 0.9021], ["Sb", "16e", 0.3476, 0.3476, 0.3476]], "relaxed_in": "r²SCAN", "starting_structure": "a calculated one from the Alexandria database"}, "ground_state": {"method": "r²SCAN", "program": "dft", "energy_above_hull_meV_per_atom": 80, "magnetic_order": "ferromagnetic"}, "notes_on_the_results": {"notes": ["Among the atoms of Sb, Vzz lies along 4 different directions.", "By Löwdin's projections, Sb's p orbital along the axis of Vzz holds 1.34 electrons, and the two across it 1.29 each on average. These counts move charge from anions to cations, so they compare only between sites with like neighbours, and to about 0.03 electron. In our tests an imbalance of under 0.2 electron followed the gradient poorly.", "At Y1, Y2, Y3 and Zn, a coarser mesh of k-points may change the gradient by up to a quarter, or by 0.04 × 10²¹ V/m² where it is small.", "The remaining notes are on the crystal's structure and ground state.", "DFT often gives a metal weak moments that the real one lacks, so this one's may not be real."]}, "run_times": {"this_property": ["r²SCAN single point with electric field gradients, 2 runs (24 atoms, spin-polarised): 79 s (5×5×5 k-mesh) and 3.2 min (7×7×7 k-mesh) on 16 vCPUs (Intel Xeon).", "r²SCAN single point (24 atoms, 128 k-points, spin-polarised): 1.8 min on 16 vCPUs (Intel Xeon).", "Together these used 1.7 vCPU-hours."]}}